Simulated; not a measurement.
{"kind": "the pinning of a ferroelectric domain wall by a point defect", "material": "AlN", "phase": "wurtzite (P6₃mc), whose non-polar parent has flat hexagonal layers. That phase is assumed, and needn't be the stable one, nor switch in practice", "condition": "on its own relaxed lattice", "wall": "180° wall on (10-10), the zigzag inversion boundary IDB*", "defect": "Ta in place of Al, with a charge of +2", "site": "at (0.333, 0.667, 0) of the non-polar parent's cell", "method": "Plane-wave PAW DFT at 0 K, with no applied field and no zero-point energy, in our DFT code, whose builds are named with the runs below. The main method is r²SCAN+rVV10, on whose forces the structures were relaxed. The periodic cell has 432 sites and two walls, and is 24 Å long. Its vectors are held at the clean cell's, midway through a step. The defect repeats every 12.4 Å along the wall, one to 185 Å², and every energy is for that area. A uniform background balances its charge, with no correction. Its images make a charged sheet, whose field can attract a wall that is more polarisable than a domain. One wall was put at 4 places, 2.7 Å apart. At each, the defect began on its own site, wherever the switching had carried that, and its diffusion wasn't searched. Deep in a domain the defect lies 7.2 Å or more from either wall. Each time DFT relaxed it, the learned potential PET-MAD then relaxed 11 shaken copies, and DFT tried the lowest other forms that it found, and those from the wall's other places, if any. A wall's stated distance leaves out any slide or lean of under a fifth of a step. At its lowest place, the host's moves and any empty site count from a clean cell whose wall lies only about there, which can shift them by 0.1 Å or more. A climbing elastic band joins each place to the next. It began on the clean wall's path, and on another too where PET-MAD found a lower one from other orders of the moving rows. The wall was held flat, so that all the rows of atoms in one plane reverse together, and PET-MAD proposed the band's steps. A wall that moves row by row meets lower barriers. The values in r²SCAN, PBEsol, LDA and HSE06 are single points on the main method's structures, stretched to each one's own lattice, which tend to agree better than separate relaxations would. Our DFT code's energies are on a shifted 2×2×1 k-mesh, at a cutoff of 540 eV (510 in HSE06). Its search for lower electronic states was on for each of those points, which were closed shells, without spin.", "numerical_checks": "For 55 cases in AlN, GaN and ZnO, a cell of 1.5 or 2 times the area, with longer columns, changed 54 bindings by 0.012 eV on average (7% of their mean size, and 0.15 eV at most, though some under 0.04 eV rose by half or more), and one by 0.22 eV, or 46% (GaN's N vacancy with a charge of +3, which took another form in the wider cell). But the barrier through the defect, less the clean wall's, fell in 46 of the 47 that have one, on average by about 100% of its mean size, and in nine enough to change its sign. For three defects in PbTiO₃, at 2.25 times the area, those two changes were 27% and 87%. For six at HfO₂'s Pbca wall, at twice the area, they were 7% and 104%, and for a charged vacancy the second changed sign. At another of HfO₂'s (010) walls three bindings fell by 8 to 38%, most for a charged vacancy that had held the wall partway through a step. So barriers, and such bindings, hold only for the cell that is named. Other walls of fluorites, and the niobates, hadn't been compared so. In 16 cases VASP's bindings on the same structures differed by 4% on average. Three times as many shaken copies changed none of 15 defects in AlN, HfO₂ and PbTiO₃ by over 1 meV, but shakes can miss a lower form altogether. Only fluorites can have had such starts, and the method says if they did. ", "series": ["The 180° wall on (10-10), the zigzag inversion boundary IDB*, in AlN, on its own relaxed lattice, with a defect at (0.333, 0.667, 0) of the non-polar parent's cell, in a supercell of 432 sites, changing the defect", "The 180° wall on (10-10), the zigzag inversion boundary IDB*, in AlN, with Ta in place of Al, with a charge of +2, at (0.333, 0.667, 0) of the non-polar parent's cell, changing the cell's width"], "lab_check": "No measured barrier or binding energy was found, nor any directly measured wall energy, so those are unchecked. The main method met five of six marks on walls' structure and gap, which were set beforehand. At GaN's (10-10) wall one domain's Ga layers lie 7.5 pm along c from the other's N layers, against a measured 8 ± 1 (7% less), and the wall expands by 4.7 pm, against 0 ± 4, which is the miss (1.7% of the planes' spacing; Labat et al., doi:10.1021/acsnano.5b03857). That plane is lower than (11-20), as is seen. The gap there is unchanged within 0.4%, where luminescence suggests a fall of 0.55% (arXiv:1607.04036). That met its mark only barely, so small changes of a gap shouldn't be trusted. In GaN with 31% Sc, the steps between facing columns are 2% larger for the metals, and 15% smaller for N, than those imaged in a film that its authors modelled at that share (arXiv:2312.08645).", "frame": "The wall lies in the xy plane, with the domain A above it and B below, and a step moves it upwards, so that B grows. From the non-polar parent, A's cations are shifted against its anions towards +x, and B's towards −x, and at a 90° wall both towards +z as well. A row is a line of atoms along x.", "meanings": "The binding energy is how far the lowest of the wall's places lies below the defect deep in the domain that it prefers. It's about zero or negative for a defect that repels the wall. The highest climb is the largest rise from any place to a later one as the wall passes, where steps beyond those calculated are taken to have the clean barrier.", "binding_energy_eV": {"r²SCAN+rVV10": 0.107, "r²SCAN": 0.106, "PBEsol": 0.115, "LDA": 0.114, "HSE06": 0.114}, "energy_deep_in_B_less_that_deep_in_A_eV": {"r²SCAN+rVV10": 0.0, "r²SCAN": 0.0, "PBEsol": 0.0, "LDA": 0.0, "HSE06": 0.0}, "clean_wall's_barrier_eV": {"r²SCAN+rVV10": 6.034, "r²SCAN": 6.017, "PBEsol": 5.594, "LDA": 5.791, "HSE06": 5.947}, "barrier_of_the_step_through_the_defect_upwards_and_downwards_eV": {"r²SCAN+rVV10": [5.167, 5.339], "r²SCAN": [5.152, 5.328], "PBEsol": [4.763, 4.925], "LDA": [4.929, 5.087], "HSE06": [5.055, 5.227]}, "highest_climb_to_pass_the_defect_upwards_and_downwards_eV": {"r²SCAN+rVV10": [6.141, 6.141], "r²SCAN": [6.123, 6.122], "PBEsol": [5.709, 5.709], "LDA": [5.905, 5.905], "HSE06": [6.061, 6.061]}, "agreement": "The methods agree on the sign of the defect's binding energy to the wall, and span 8% of the largest value. The methods agree on the sign of the barrier of the step through the defect, as the mean of its two directions, less the clean wall's, and span 7% of the largest value. The methods agree on the sign of the highest climb to pass the defect, in the harder direction, less the clean wall's barrier, and span 8% of the largest value.", "as_the_wall_passes": {"states": ["defect deep in A", "wall 3.6 Å below the defect", "top of band 1", "wall 0.9 Å below the defect", "top of band 2", "wall 1.8 Å above the defect", "top of band 3", "wall 4.5 Å above the defect", "defect deep in B"], "energies_eV": {"r²SCAN+rVV10": [0.0, 0.06, 5.842, 0.065, 5.232, -0.107, 6.022, -0.026, 0.0], "r²SCAN": [0.0, 0.06, 5.823, 0.071, 5.223, -0.106, 6.001, -0.026, 0.0], "PBEsol": [0.0, 0.054, 5.404, 0.047, 4.81, -0.115, 5.585, -0.023, 0.0], "LDA": [0.0, 0.055, 5.597, 0.044, 4.973, -0.114, 5.781, -0.024, 0.0], "HSE06": [0.0, 0.06, 5.747, 0.057, 5.113, -0.114, 5.931, -0.025, 0.0]}}, "in_r²SCAN+rVV10": {"clean_wall_energy_mJ_per_m2": 257, "single_domain": {"lattice_Å": {"a": 3.104, "c": 4.973}, "change_of_polarisation_as_the_wall_passes_by_Berry_phases_µC_per_cm2": 269.7}, "deep_in_A": {"Ta in place of Al": {"distances_to_the_nearest_counter_ions_Å": [1.94, 1.94, 1.94, 1.95, 2.94], "Bader_charge": 2.54}, "furthest_move_of_a_host_atom": "Al, by 0.10 Å"}, "deep_in_B": {"Ta in place of Al": {"distances_to_the_nearest_counter_ions_Å": [1.94, 1.94, 1.94, 1.95, 2.94], "Bader_charge": 2.54}, "furthest_move_of_a_host_atom": "Al, by 0.10 Å"}, "at_the_lowest_of_the_wall's_places": {"Ta in place of Al": {"distances_to_the_nearest_counter_ions_Å": [1.92, 1.92, 1.94, 1.95, 2.96], "Bader_charge": 2.54}, "furthest_move_of_a_host_atom": "Al, by 0.12 Å"}}, "from_the_last_filled_level_to_the_first_empty_one_on_the_k-mesh_deep_in_A_deep_in_B_and_at_the_lowest_place_eV": {"about": "The charged sheet bends the bands across this cell, which can narrow these by 1 eV or more, and in a squat cell its images can widen them. So they're neither the crystal's gap nor a lone defect's level.", "r²SCAN+rVV10": [3.24, 3.24, 3.26], "HSE06": [4.13, 4.14, 4.16], "with_the_walls_and_no_defect": {"r²SCAN+rVV10": 5.18, "HSE06": 5.93}}, "structure_in_r²SCAN+rVV10": {"about": "The atoms within 3.9 Å of the defect at the lowest of the wall's places, in Å from it.", "atoms": ["Ta 0.000 0.000 0.000", "N 0.544 -1.610 0.896", "N 0.544 1.610 0.896", "N 0.547 0.000 -1.862", "N -1.949 0.000 -0.014", "N 2.962 0.000 -0.007", "Al 2.505 0.000 -1.849", "Al 2.548 -1.588 0.898", "Al 2.548 1.588 0.898", "Al -2.584 -1.601 0.874", "Al -2.584 1.601 0.874", "Al -0.074 3.179 -0.023", "Al -0.074 -3.179 -0.023", "Al -0.074 1.607 -2.761", "Al -0.074 -1.607 -2.761", "Al -2.595 0.000 -1.874", "Al 0.656 -1.572 2.823", "Al 0.656 1.573 2.823", "N 0.039 0.000 3.599", "N 0.527 3.100 -1.800", "N 0.527 -3.100 -1.800", "N -1.948 -3.103 -0.018", "N -1.948 3.103 -0.018", "N -1.958 1.551 -2.699", "N -1.958 -1.551 -2.699"]}, "run_times": ["r²SCAN+rVV10 relaxation of the unit cell in our DFT code, with starts or steps proposed by the learned potential PET-MAD, and its Berry phases (4 atoms): 26 s on 8 vCPUs (AMD EPYC).", "r²SCAN+rVV10 relaxations and elastic bands of a clean wall in our DFT code, with starts or steps proposed by the learned potential PET-MAD (36 atoms): 259 s on 8 vCPUs (AMD EPYC).", "r²SCAN+rVV10 single points in our DFT code, with a search for lower electronic states (36 atoms): 39 s on 8 vCPUs (AMD EPYC).", "r²SCAN+rVV10 relaxations and elastic bands of the clean wall in the defect's cell, in our DFT code, with starts or steps proposed by the learned potential PET-MAD (432 atoms): 4,038 s on 32 vCPUs (AMD EPYC).", "r²SCAN+rVV10 relaxations of the defect with the wall at one place, in our DFT code, with starts or steps proposed by the learned potential PET-MAD, 6 runs (432 atoms): 363 to 548 s each on 16 vCPUs (AMD EPYC, Intel Xeon).", "r²SCAN+rVV10 relaxations in our DFT code, where the defect's forms at the wall's places differed, from each other's: 11 s on 16 vCPUs (AMD EPYC).", "r²SCAN+rVV10 elastic bands of one step of the wall, in our DFT code, with starts or steps proposed by the learned potential PET-MAD, 3 runs (432 atoms): 4,149 to 7,192 s each on 16 vCPUs (AMD EPYC).", "r²SCAN+rVV10 single points in our DFT code, with a search for lower electronic states, 2 runs (432 atoms): 626 to 3,035 s each on 16 vCPUs (AMD EPYC).", "r²SCAN relaxation of the unit cell in our DFT code, with starts or steps proposed by the learned potential PET-MAD, and its Berry phases (4 atoms): 22 s on 8 vCPUs (AMD EPYC).", "r²SCAN single points in our DFT code, with a search for lower electronic states, 2 runs (432 atoms): 438 to 3,107 s each on 16 vCPUs (AMD EPYC).", "PBEsol relaxation of the unit cell in our DFT code, with starts or steps proposed by the learned potential PET-MAD, and its Berry phases (4 atoms): 20 s on 8 vCPUs (AMD EPYC).", "PBEsol single points in our DFT code, with a search for lower electronic states, 2 runs (432 atoms): 320 to 1,128 s each on 16 vCPUs (AMD EPYC).", "LDA relaxation of the unit cell in our DFT code, with starts or steps proposed by the learned potential PET-MAD, and its Berry phases (4 atoms): 17 s on 8 vCPUs (AMD EPYC).", "LDA single points in our DFT code, with a search for lower electronic states, 2 runs (432 atoms): 318 to 1,043 s each on 16 vCPUs (AMD EPYC).", "HSE06 relaxation of the unit cell in our DFT code, with starts or steps proposed by the learned potential PET-MAD (4 atoms): 19 s on 8 vCPUs (AMD EPYC).", "HSE06 single points in our DFT code, with a search for lower electronic states, 2 runs (432 atoms): 184 to 342 s each on one H200."]}